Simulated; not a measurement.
{"formula": "La3GaO", "space_group": "C2/m", "property": "plasma frequency and Fermi velocity", "method": {"name": "r²SCAN+rVV10", "program": "The DFT code and BoltzTraP2 26.3.1", "known_error": "In our tests on 28 metals, its plasma frequencies missed the measured ones by 13% in the median and were mostly too high, most of all in the magnets Fe and FeSn, at 1.7 and 2.6 times the measured."}, "notes": ["BoltzTraP2 interpolated the bands from 842 irreducible k-points. The sums over the Fermi surface are at 300 K, without spin–orbit coupling. The plasma frequency is Drude's, unscreened. All electrons are taken to have one mean free path λ, which isn't calculated. Correlations that make electrons heavier are left out.", "These are the figures of the magnetic order that is given, and can change much with that order.", "The remaining notes are on the crystal's structure and ground state.", "r²SCAN+rVV10 can give a metal moments that are too large, or that the real one lacks, and can choose the wrong order."], "structure": {"cell": {"a": 14.08, "b": 4.38, "c": 9.52, "beta": 98.53}, "sites": [["La", "4i", 0.0386, 0, 0.3213], ["La", "4i", 0.2417, 0, 0.6624], ["La", "4i", 0.3544, 0, 0.0552], ["Ga", "4i", 0.4078, 0, 0.4345], ["O", "4i", 0.2052, 0, 0.9028]], "relaxed_in": "r²SCAN+rVV10", "starting_structure": "a calculated one from the Alexandria database"}, "values": {"plasma_frequency_eV": 1.2, "rms_fermi_velocity_1e5_m_per_s": 1.97, "resistivity_times_mean_free_path_1e-16_ohm_m2": 72.5, "lowest_plasma_frequency_eV": 0.44, "highest_plasma_frequency_eV": 1.79, "resistivity_times_mean_free_path_along_best_axis_1e-16_ohm_m2": 33.7, "resistivity_times_mean_free_path_along_worst_axis_1e-16_ohm_m2": 395}, "ground_state": {"method": "r²SCAN+rVV10", "program": "dft", "energy_above_hull_meV_per_atom": 69, "magnetic_order": "antiferromagnetic"}, "notes_on_the_results": {"notes": ["The plasma frequency is 1.79 eV along b, 0.95 at 3° from a and 0.44 at 3° from the normal to the ab plane, with a root mean square of 1.20. On their own k-mesh, these sums have 0.41 states per eV and atom at the Fermi level.", "The resistivity times λ is 33.7 × 10⁻¹⁶ Ω m² along b, 109 at 4° from the normal to the bc plane and 395 at 4° from c, with a harmonic mean of 72.5.", "The remaining notes are on the crystal's structure and ground state.", "Another structure of this formula, one built by analogy with a form of La₃AlO, in space group Pm-3m, lies 68 meV per atom below the crystal."]}, "run_times": {"this_property": ["r²SCAN+rVV10 single point with band energies, 8 runs (20 atoms, 192 k-points, spin-polarised): from 80 s (bands at 43 k-points) to 3.6 min (bands at 320 k-points) on 16 vCPUs (AMD EPYC), summing to 22 min.", "BoltzTraP2, band interpolation and Boltzmann transport, 4 runs (20 atoms, 20 bands): from 4 s (43 irreducible k-points) to 9 s (842 irreducible k-points) on 4 vCPUs (AMD EPYC), summing to 21 s.", "Together these used 5.8 vCPU-hours."]}}